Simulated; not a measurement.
{"formula": "Zn4V2O9", "space_group": "P2_1", "property": "dielectric response", "method": {"name": "r²SCAN perturbation theory, at 0 K", "program": "dft", "known_error": "In our tests against measurements, in r²SCAN, electronic permittivities under 5, in transition metals' compounds, were typically 10% off (4 crystals), and static ones under 20 were 4% off (85, mostly measured at room temperature)."}, "notes": ["The indices and the reflectance, at normal incidence, hold well below the gap and above the vibrations, and the polarisability is by Clausius and Mossotti's relation. A single permittivity is a mean over directions, and the single index and the reflectance follow from the mean electronic permittivity. The principal indices are listed lowest first, and the birefringence is their spread.", "Tensors have x along a and y in the plane of a and b, and a Born tensor is that of the atom at its site's listed position, with a row for each direction of the field. An element's sites are numbered in the structure's order.", "The listed frequencies are harmonic, at Γ and transverse, with each degenerate set given once. Stability away from Γ wasn't calculated.", "The static permittivity is for a cell that keeps its shape, so it leaves out any part from a piezoelectric strain.", "The remaining notes are on the crystal's structure and ground state.", "In our tests on thirteen oxides of pentavalent V, the gap in r²SCAN was from 13% narrower than the measured one to 30% wider, and more often wider."], "values": {"static_permittivity": 12.8, "electronic_permittivity": 4.27, "ionic_permittivity": 8.54, "refractive_index": 2.07, "principal_refractive_indices": [2.046, 2.056, 2.094], "birefringence": 0.048, "reflectance_below_the_gap": 0.121, "electronic_polarisability_Å3_per_formula_unit": 22.5, "static_permittivity_tensor": [[12.3, 0, -1.8], [0, 13.7, 0], [-1.8, 0, 12.4]], "electronic_permittivity_tensor": [[4.21, 0, 0.06], [0, 4.23, 0], [0.06, 0, 4.36]], "born_charges_e": [{"site": "Zn1", "mean": 2.46, "tensor": [[2.34, 0.31, -0.18], [-0.11, 2.49, 0.38], [-0.1, 0.65, 2.54]]}, {"site": "Zn2", "mean": 2.38, "tensor": [[2.24, -0.2, -0.11], [0.16, 2.3, -0.64], [-0.07, -0.4, 2.58]]}, {"site": "Zn3", "mean": 2.33, "tensor": [[2.46, -0.26, 0.22], [0.11, 2.46, -0.34], [-0.06, 0.03, 2.08]]}, {"site": "Zn4", "mean": 2.6, "tensor": [[2.28, 0.17, 0.34], [0.35, 2.6, -0.25], [0.29, -0.1, 2.94]]}, {"site": "Zn5", "mean": 2.59, "tensor": [[2.27, -0.08, 0.34], [-0.2, 2.64, 0.23], [0.37, 0.02, 2.86]]}, {"site": "Zn6", "mean": 2.25, "tensor": [[2.54, -0.15, -0.09], [0.08, 2.02, -0.03], [-0.14, -0.04, 2.19]]}, {"site": "Zn7", "mean": 2.39, "tensor": [[2.41, 0.53, -0.23], [-0.02, 2.45, 0.35], [0.05, 0.36, 2.32]]}, {"site": "Zn8", "mean": 2.48, "tensor": [[2.43, -0.4, -0.2], [-0.03, 2.33, -0.43], [-0.07, -0.3, 2.67]]}, {"site": "V1", "mean": 4.07, "tensor": [[4.27, 0.05, 0.21], [0.02, 3.9, 0.01], [0.1, -0.02, 4.04]]}, {"site": "V2", "mean": 3.89, "tensor": [[4.09, 0.15, 0.12], [-0.28, 3.94, 0.07], [-0.1, 0.11, 3.64]]}, {"site": "V3", "mean": 3.99, "tensor": [[4.05, -0.19, -0.05], [-0.45, 3.68, 0.07], [0.09, -0.11, 4.25]]}, {"site": "V4", "mean": 4.2, "tensor": [[4.12, 0.25, -0.32], [-0.09, 4.25, -0.01], [-0.08, 0.04, 4.23]]}, {"site": "O1", "mean": -2.05, "tensor": [[-2.67, 0.17, 0.39], [0.37, -1.49, 0.02], [0.72, 0.04, -1.98]]}, {"site": "O2", "mean": -1.97, "tensor": [[-1.47, 0.12, 0.36], [0.27, -2.52, -1.26], [0.27, -1.27, -1.9]]}, {"site": "O3", "mean": -2.0, "tensor": [[-1.42, 0.06, 0.17], [-0.09, -2.6, 1.27], [0.15, 1.39, -1.97]]}, {"site": "O4", "mean": -1.86, "tensor": [[-1.29, 0.24, -0.13], [0.25, -2.16, 1.5], [-0.18, 1.52, -2.13]]}, {"site": "O5", "mean": -2.04, "tensor": [[-2.09, 0.06, -1.43], [0.05, -1.22, 0.14], [-1.27, 0.07, -2.82]]}, {"site": "O6", "mean": -2.02, "tensor": [[-1.17, -0.07, 0.03], [0.08, -3.46, -0.9], [-0.01, -0.71, -1.43]]}, {"site": "O7", "mean": -1.85, "tensor": [[-3.58, -0.12, 1.06], [-0.16, -0.85, 0.05], [0.99, 0.05, -1.13]]}, {"site": "O8", "mean": -1.99, "tensor": [[-1.98, 0.02, -1.0], [0.03, -1.01, 0], [-1.27, -0.03, -2.98]]}, {"site": "O9", "mean": -1.95, "tensor": [[-2.03, -0.11, 0.11], [-0.24, -2.13, -0.01], [0.16, -0.04, -1.69]]}, {"site": "O10", "mean": -1.91, "tensor": [[-1.81, -0.06, -0.01], [-0.15, -2.12, 0.19], [-0.1, -0.08, -1.82]]}, {"site": "O11", "mean": -1.91, "tensor": [[-2.06, -0.41, -0.93], [-0.29, -1.39, -0.43], [-0.88, -0.44, -2.29]]}, {"site": "O12", "mean": -2.1, "tensor": [[-2.11, 0.09, -1.13], [0.05, -1.29, 0.1], [-1.18, 0.16, -2.92]]}, {"site": "O13", "mean": -2.04, "tensor": [[-3.33, -0.35, 1.22], [-0.23, -1.25, 0.37], [1.24, 0.38, -1.55]]}, {"site": "O14", "mean": -1.98, "tensor": [[-1.37, -0.02, 0.23], [0.16, -2.83, -1.43], [0.19, -1.39, -1.74]]}, {"site": "O15", "mean": -2.01, "tensor": [[-1.44, -0.03, 0.11], [-0.23, -2.16, 1.42], [0.09, 1.51, -2.42]]}, {"site": "O16", "mean": -1.94, "tensor": [[-1.08, 0.05, -0.04], [0.08, -3.09, 1.4], [-0.17, 1.31, -1.64]]}, {"site": "O17", "mean": -2.06, "tensor": [[-1.47, 0.24, 0.55], [0.35, -2.42, -1.6], [0.38, -1.44, -2.3]]}, {"site": "O18", "mean": -1.94, "tensor": [[-3.15, 0.17, 0.37], [0.41, -1.06, -0.38], [0.57, -0.26, -1.63]]}], "infrared_active_frequencies_cm-1": [58, 61, 66, 71, 77, 80, 82, 84, 89, 92, 93, 95, 97, 99, 101, 103, 106, 107, 110, 110, 115, 115, 116, 118, 118, 121, 122, 125, 128, 131, 135, 135, 139, 141, 142, 145, 146, 147, 149, 155, 156, 158, 161, 162, 164, 166, 167, 168, 174, 177, 179, 183, 183, 186, 193, 194, 199, 199, 201, 206, 207, 213, 213, 215, 216, 223, 225, 226, 231, 233, 238, 238, 242, 242, 251, 256, 259, 261, 264, 274, 275, 279, 280, 283, 284, 291, 291, 295, 298, 301, 304, 306, 319, 321, 322, 325, 326, 329, 333, 341, 341, 345, 351, 357, 365, 370, 371, 374, 377, 381, 383, 386, 390, 397, 398, 399, 400, 408, 408, 415, 424, 427, 434, 438, 449, 450, 452, 456, 458, 464, 472, 472, 486, 490, 492, 495, 500, 507, 513, 515, 517, 530, 532, 572, 574, 659, 686, 707, 736, 736, 748, 756, 761, 764, 771, 778, 793, 796, 801, 803, 810, 827, 830, 837, 842, 845, 847, 863, 877, 882, 890, 903, 921, 934, 945, 966, 971], "permittivity_that_each_adds": [0.42, 0.17, 0.55, 0.0, 0.03, 0.11, 0.08, 0.01, 0.0, 0.04, 0.01, 0.04, 0.01, 0.0, 0.13, 0.09, 0.04, 0.12, 0.0, 0.09, 0.0, 0.1, 0.01, 0.0, 0.03, 0.05, 0.03, 0.11, 0.01, 0.0, 0.0, 0.0, 0.04, 0.19, 0.23, 0.03, 0.13, 0.63, 0.01, 0.07, 0.07, 0.11, 0.06, 0.12, 0.02, 0.05, 0.01, 0.11, 0.0, 0.01, 0.14, 0.05, 0.02, 0.03, 0.03, 0.03, 0.06, 0.02, 0.07, 0.0, 0.27, 0.11, 0.01, 0.11, 0.02, 0.08, 0.01, 0.04, 0.03, 0.03, 0.01, 0.08, 0.09, 0.03, 0.09, 0.27, 0.07, 0.0, 0.01, 0.06, 0.07, 0.0, 0.0, 0.06, 0.03, 0.02, 0.19, 0.01, 0.03, 0.01, 0.0, 0.01, 0.01, 0.01, 0.02, 0.0, 0.04, 0.0, 0.01, 0.0, 0.0, 0.04, 0.0, 0.01, 0.0, 0.02, 0.02, 0.01, 0.0, 0.02, 0.01, 0.02, 0.02, 0.0, 0.01, 0.02, 0.0, 0.0, 0.0, 0.05, 0.01, 0.03, 0.03, 0.01, 0.0, 0.01, 0.06, 0.0, 0.04, 0.02, 0.01, 0.01, 0.02, 0.0, 0.0, 0.01, 0.07, 0.04, 0.0, 0.01, 0.04, 0.0, 0.01, 0.01, 0.0, 0.01, 0.13, 0.01, 0.17, 0.04, 0.29, 0.15, 0.0, 0.0, 0.01, 0.13, 0.03, 0.0, 0.01, 0.12, 0.0, 0.0, 0.02, 0.02, 0.01, 0.0, 0.01, 0.0, 0.02, 0.02, 0.0, 0.02, 0.01, 0.0, 0.01, 0.0, 0.02], "other_optical_frequencies_cm-1": [], "highest_polar_longitudinal_frequency_cm-1": 987}, "structure": {"cell": {"a": 9.668, "b": 8.135, "c": 10.326, "beta": 117.27}, "sites": [["Zn", "2a", 0.0635, 0, 0.2366], ["Zn", "2a", 0.0664, 0.3882, 0.2273], ["Zn", "2a", 0.1936, 0.7517, 0.0823], ["Zn", "2a", 0.2518, 0.0068, 0.7402], ["Zn", "2a", 0.2607, 0.3816, 0.7376], ["Zn", "2a", 0.285, 0.7031, 0.3885], ["Zn", "2a", 0.3976, 0.4536, 0.2069], ["Zn", "2a", 0.4403, 0.0301, 0.2824], ["V", "2a", 0.0425, 0.7037, 0.5565], ["V", "2a", 0.144, 0.1748, 0.0035], ["V", "2a", 0.3598, 0.1894, 0.5202], ["V", "2a", 0.4678, 0.6776, 0.9696], ["O", "2a", 0.0115, 0.1824, 0.0794], ["O", "2a", 0.0581, 0.878, 0.6616], ["O", "2a", 0.0796, 0.5307, 0.6683], ["O", "2a", 0.0716, 0.3144, 0.8707], ["O", "2a", 0.131, 0.1964, 0.6013], ["O", "2a", 0.1377, 0.9768, 0.9455], ["O", "2a", 0.1848, 0.718, 0.5096], ["O", "2a", 0.1863, 0.1892, 0.3658], ["O", "2a", 0.2214, 0.5411, 0.2342], ["O", "2a", 0.2591, 0.8911, 0.2555], ["O", "2a", 0.3205, 0.2277, 0.1486], ["O", "2a", 0.3456, 0.195, 0.8852], ["O", "2a", 0.3461, 0.6294, 0.0454], ["O", "2a", 0.3825, 0.3713, 0.6076], ["O", "2a", 0.3972, 0.0253, 0.6404], ["O", "2a", 0.4154, 0.8555, 0.878], ["O", "2a", 0.4482, 0.5263, 0.8454], ["O", "2a", 0.4987, 0.1765, 0.4597]], "relaxed_in": "r²SCAN", "starting_structure": "a measured one from the Crystallography Open Database"}, "ground_state": {"method": "r²SCAN", "program": "dft", "energy_above_hull_meV_per_atom": 8, "magnetic_order": "none"}, "notes_on_the_results": {"notes": ["Of the 8.54 that the ions add to the mean permittivity, 0.63 comes from the vibration at 147 cm⁻¹ (kinetic energy 54% O and 37% Zn). The lowest vibration that adds 0.1 or more is at 58 cm⁻¹ (57% Zn, 29% O and 13% V), and adds 0.42. The polar vibrations' mean frequency, weighted by what each adds and taken over inverse squares, is 125 cm⁻¹.", "The lowest optical vibration's kinetic energy is 57% Zn, 29% O and 13% V, and the highest one's 80% O and 20% V."]}, "run_times": {"this_property": ["r²SCAN DFPT Γ-point phonons, permittivity and Born charges with their ground state (60 atoms, 24 k-points, further k-points of its own for the field's response): 14 min on 16 vCPUs (AMD EPYC)."]}}